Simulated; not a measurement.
{"formula": "K3Li2PtF9", "space_group": "P-3m1", "property": "Bader charges", "method": {"name": "r²SCAN, with Bader's analysis of the density", "program": "our DFT code", "known_error": "In our tests on over 100 crystals, our DFT code's and VASP's mean charges of an element differed by 0.01 e in the median, and by about 0.3 e at most, in perchlorates, where our DFT code's match a calculation with all the electrons."}, "notes": ["Sites are numbered by element in the order of the structure's list, and are given only where an element's atoms differ by 0.05 e or more.", "A Bader charge is not an oxidation state: in a salt it's usually smaller, and in an alloy it also counts how the atoms share the space.", "Our own script averages the atoms' charges, and gives any maximum of the density on a bond between two like atoms of a non-metal or metalloid to those atoms.", "The values leave out spin–orbit coupling.", "The remaining notes are on the crystal's structure and ground state.", "In our tests on compounds of Rh, Ir, Pd, Pt or Au with oxygen or a halogen, the gap in r²SCAN was typically 30 to 50% narrower than HSE06's, which may itself be too wide.", "With spin–orbit coupling a gap in r²SCAN is usually too narrow, so it needn't be nearer the real one than the gap without."], "structure": {"cell": {"a": 5.712, "c": 7.211}, "sites": [["K", "1a", 0, 0, 0], ["K", "2d", "1/3", "2/3", 0.2963], ["Li", "2d", "1/3", "2/3", 0.8898], ["Pt", "1b", 0, 0, 0.5], ["F", "3e", 0.5, 0, 0], ["F", "6i", 0.1608, 0.8392, 0.6549]], "relaxed_in": "r²SCAN", "starting_structure": "a calculated one from the Alexandria database"}, "values": {"mean_charges_e": {"K": 0.9, "Li": 0.91, "Pt": 1.99, "F": -0.72}, "charges_of_unlike_sites_e": {"F1": -0.88, "F2": -0.64}, "mean_basin_volumes_Å3": {"K": 18.2, "Li": 3.1, "Pt": 11.9, "F": 14.6}}, "ground_state": {"method": "r²SCAN", "program": "our DFT code", "energy_above_hull_meV_per_atom": 22, "magnetic_order": "none"}, "run_times": {"this_property": ["Our DFT code, r²SCAN single point with Bader charges (15 atoms, 240 k-points): 23 s on 4 vCPUs (Intel Xeon)."]}}